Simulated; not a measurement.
{"formula": "GaV4N2S", "space_group": "P-6m2", "property": "relaxed structure and formation energy", "method": {"name": "r²SCAN", "program": "dft", "known_error": "On magnetic metals in our tests, it missed measured formation enthalpies by 0.08 eV per atom and volumes by 2% on average. Its competing phases and elements may have used any of our builds. Put on one zero, their energies agreed within 0.13 meV per atom in nine of ten, but about one magnetic run in fifty ended in another state."}, "notes": ["A learned potential took the relaxation's first steps, and DFT finished it. No distortion of lower symmetry was looked for, except any that an order of spins or orbitals brings, so the crystal may be unstable against one.", "The hull is built from a list of measured and predicted phases of these elements, in the same method. Most of those were relaxed by a learned potential and then loosely by DFT, which in a few left the potential's cell as it was.", "In our tests the cohesive energies of 22 transition metals missed by 0.4 eV per atom on average, and a compound carries its elements' errors in proportion.", "The states at the Fermi level are averaged over about 0.1 eV.", "A label such as V1 counts that element's sites, in the structure's order.", "Our list of phases has no other structure of this formula, so none was compared.", "r²SCAN can give a metal moments that are too large, or that the real one lacks, and can choose the wrong order."], "caution": "Some of these results are doubtful; see the notes after them.", "structure": {"cell": {"a": 3.084, "c": 11.55}, "sites": [["Ga", "1a", 0, 0, 0], ["V", "2g", 0, 0, 0.3516], ["V", "2h", "1/3", "2/3", 0.1796], ["N", "2i", "2/3", "1/3", 0.2641], ["S", "1d", "1/3", "2/3", 0.5]], "relaxed_in": "r²SCAN", "before_relaxation": {"source": "a calculated one from the Open Quantum Materials Database", "space_group": "P-6m2", "cell": {"a": 3.003, "c": 11.684}, "sites": [["Ga", "1a", 0, 0, 0], ["V", "2g", 0, 0, 0.3556], ["V", "2h", "1/3", "2/3", 0.1797], ["N", "2i", "2/3", "1/3", 0.2634], ["S", "1d", "1/3", "2/3", 0.5]]}}, "values": {"formation_energy_eV_per_atom": -0.968, "energy_above_hull_meV_per_atom": 135, "cohesive_energy_eV_per_atom": 5.23, "band_gap_eV": 0.0, "states_at_fermi_level_per_eV_per_atom": 0.67, "unenhanced_sommerfeld_coefficient_mJ_per_K2_per_mol_of_atoms": 1.58, "density_g_per_cm3": 5.82, "volume_Å3_per_atom": 11.89, "magnetic_order": "antiferromagnetic", "kind_of_order_is_decided_in_this_method": false, "net_moment_μB_per_formula_unit": 0.0, "dimensions_of_bonding": 3, "is_polar": false, "nearest_neighbours_Å": {"V–N": 2.03, "V–S": 2.47, "Ga–V": 2.73}, "neighbours": {"Ga": "6 V at 2.73 Å and 6 Ga at 3.08 Å", "V1": "3 N at 2.05 Å, 3 S at 2.47 Å and 9 V (3 at 2.67 and 6 at 3.08 Å) [VN₃S₃ octahedron, angles 77 to 98°]", "V2": "3 N at 2.03 Å, 9 V (3 at 2.67 and 6 at 3.08 Å) and 3 Ga at 2.73 Å", "N": "6 V (3 at 2.03 and 3 at 2.05 Å)", "S": "6 V at 2.47 Å"}, "lowest_mixture_of_other_formulas": [{"formula": "VN", "space_group": "P-6m2", "share_of_atoms": 0.35, "formation_energy_eV_per_atom": -1.355, "structure_is_from": "the Materials Project"}, {"formula": "VS", "space_group": "P6_3/mmc", "share_of_atoms": 0.25, "formation_energy_eV_per_atom": -1.319, "structure_is_from": "the Materials Project"}, {"formula": "V2N", "space_group": "P-31m", "share_of_atoms": 0.225, "formation_energy_eV_per_atom": -1.094, "structure_is_from": "the Materials Project"}, {"formula": "V2Ga5", "space_group": "P4/mbm", "share_of_atoms": 0.175, "formation_energy_eV_per_atom": -0.305, "structure_is_from": "the Materials Project"}], "energy_above_that_mixture_meV_per_atom": 135}, "notes_on_the_results": {"notes": ["Through its 3 N and 3 S, V1 shares a face with 1 V, edges with 9 V, and corners with 9 V (V–N/S–V 138 to 179°). Through its 3 N, V2 shares edges with 3 V, and corners with 9 V (V–N–V 99 to 179°). That count leaves out Ga.", "The formation energy is relative to α-Ga, bcc V, N₂ molecules and orthorhombic S₈.", "The magnetic order is undecided, since the lowest states are too close to rank with confidence."]}, "run_times": {"relaxation_and_ground_state": ["The learned potential PET-OMat, first guess at the structure, which DFT may not use (8 atoms): 7 s on 4 vCPUs (AMD EPYC).", "r²SCAN single point (8 atoms, 128 k-points, spin-polarised): 91 s on 4 vCPUs (AMD EPYC).", "r²SCAN relaxation, 4 runs (spin-polarised): from 22 s (8 atoms, 588 k-points, 7 steps) to 31 s (16 atoms, 216 k-points, 8 steps) on 16 vCPUs (AMD EPYC), summing to 1.7 min.", "r²SCAN single point, 12 runs: from 10 s (8 atoms, 676 k-points, light settings) to 44 s (8 atoms, 1,280 k-points, spin-polarised) on 4 vCPUs, summing to 4.9 min.", "r²SCAN single point, 8 runs (16 atoms, spin-polarised): from 12 s (768 k-points) to 30 s (392 k-points, light settings) on 16 vCPUs (AMD EPYC), summing to 2.5 min.", "r²SCAN single point with band energies (16 atoms, 768 k-points, bands at 116 k-points, spin-polarised): 32 s on 16 vCPUs (AMD EPYC).", "Together these used 1.7 vCPU-hours."]}}